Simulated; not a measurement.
{"formula": "Ba8Bi4OF2", "space_group": "I4/mmm", "property": "effective masses", "method": {"name": "r²SCAN+rVV10 without spin–orbit coupling or phonons, as the bare bands' conductivity masses, averaged over each edge's carriers at 300 K", "program": "The DFT code and BoltzTraP2 26.3.1"}, "notes": ["A carrier's mass is the harmonic mean over directions.", "The distance to the next band is the least at one k-point, among the states within 0.1 eV of the edge.", "Spin–orbit coupling on its heavy atoms can change the masses markedly.", "Values are capped at 50 mₑ. A heavier mass is only rough, and the interpolation's noise can make it far too light.", "Coordinates of k are in the reciprocal axes of the conventional cell.", "The remaining notes are on the crystal's structure and ground state.", "Without spin–orbit coupling, the gap in r²SCAN+rVV10 of a compound of Pb, Bi or Po can be far wider than the real one, as it is in PbTe and Bi₂Te₃.", "With spin–orbit coupling a gap in r²SCAN+rVV10 is usually too narrow, so it needn't be nearer the real one than the gap without."], "caution": "Some of these results are doubtful; see the notes after them.", "structure": {"cell": {"a": 5.23, "c": 38.302}, "sites": [["Ba", "4c", 0, 0.5, 0], ["Ba", "4d", 0, 0.5, 0.25], ["Ba", "4e", 0, 0, 0.0836], ["Ba", "4e", 0, 0, 0.3404], ["Bi", "4e", 0, 0, 0.1787], ["Bi", "4e", 0, 0, 0.4329], ["O", "2a", 0, 0, 0], ["F", "4e", 0, 0, 0.2714]], "relaxed_in": "r²SCAN+rVV10", "starting_structure": "a calculated one, made by putting other elements into a structure from the Materials Project or the Crystallography Open Database and relaxing it with the learned potential PET-OMat"}, "values": {"electron_mass_mₑ": 0.6, "electron_masses_by_direction_mₑ": {"in the ab plane": 0.4, "along c": "over 50"}, "electron_density_of_states_mass_mₑ": 0.92, "effective_density_of_conduction_states_at_300_K_per_cm3": 2.2e+19, "conduction_bottom_at": "Γ", "distance_to_the_next_conduction_band_eV": 0.33, "hole_mass_mₑ": 0.37, "hole_masses_by_direction_mₑ": {"in the ab plane": 0.25, "along c": 5.6}, "hole_density_of_states_mass_mₑ": 0.95, "effective_density_of_valence_states_at_300_K_per_cm3": 2.3e+19, "valence_top_at": "zone-boundary point k = (0, 0, 1)", "distance_to_the_next_valence_band_eV": 0.0}, "ground_state": {"method": "r²SCAN+rVV10", "program": "dft", "energy_above_hull_meV_per_atom": 7, "magnetic_order": "none"}, "notes_on_the_results": {"notes": ["The conduction band comes within 0.02 eV of its bottom at the zone-boundary point k = (0, 0, 1) too.", "Electrons, whose edge lies at Γ: 0.40 mₑ in the ab plane and over 100000 along c, with a harmonic mean of 0.60. Their band comes within 0.02 eV of that edge at the zone-boundary point k = (0, 0, 1), where the gap counts as direct. Their density-of-states mass, with all bands and valleys, is 0.92 mₑ. At the edge's own wavevector, the next band lies 0.41 eV higher. Among the states within 0.1 eV of the edge, that vertical distance falls to about 0.33 eV.", "Two bands meet at the valence top, to within 5 meV.", "Spin–orbit coupling may invert these bands, which would make these masses false."], "on_the_method": {"known_error": "Spin–orbit coupling takes much of this crystal's gap, so these masses can be far off, which our tests don't cover."}}, "run_times": {"this_property": ["r²SCAN+rVV10 single point with band energies, 6 runs (15 atoms, 49 k-points): from 12 s (bands at 21 k-points) to 56 s (bands at 320 k-points) on 16 vCPUs (AMD EPYC), summing to 3.0 min.", "r²SCAN+rVV10 single point with band energies (15 atoms, 49 k-points, bands at 1 k-point): 14 s on 4 vCPUs (AMD EPYC).", "BoltzTraP2, band interpolation and Boltzmann transport (15 atoms, 10 bands, 267 irreducible k-points): 6 s on 4 vCPUs (AMD EPYC).", "Together these used 50 vCPU-minutes."]}}